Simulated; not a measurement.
{"title": "BH₂* → BH* + H*, at two neighbouring atoms of a step's edge (C–BH₂ and bare C) on otherwise H-covered 4H-SiC(0001) with bilayer steps", "sort": "decomposition of an adsorbed fragment", "process": "epitaxy on 4H-SiC from the vapour, or its doping, pretreatment or contamination", "equation": "BH₂* → BH* + H*", "surface": "H-covered 4H-SiC(0001) with bilayer steps: the face that ends in Si, with a strip of the top bilayer, four zigzag chains wide, that runs along ⟨11-20⟩ and repeats every eight. The slab is two atomic layers thinner between the strips. The site is at the edge that ends in atoms with one dangling bond each. At the other edge, a top atom of Si is bonded to the lower terrace, and one of C bears two H. The terraces are far narrower than an off-axis wafer's, and only one of the polytype's two sorts of bilayer is on top. Each dangling bond bears H, except at the reacting site. The site is two neighbouring atoms of a step's edge (C and C), of which the first bears BH₂ and the second nothing. What it costs to uncover a site isn't counted. In the equation, * marks a group on the surface.", "series": [{"series": "decomposition of an adsorbed fragment, as the face changes (reaction: BH₂* → BH* + H*; crystal: 4H-SiC; cover of the other sites: H; other atom's group: nothing)", "what_changes": "the face", "here": "(0001) with bilayer steps, at two neighbouring atoms of a step's edge (C–BH₂ and bare C)"}, {"series": "decomposition of an adsorbed fragment, as the reaction changes (crystal: 4H-SiC; face: (0001) with bilayer steps; cover of the other sites: H; site: two neighbouring atoms of a step's edge; other atom's group: nothing)", "what_changes": "the reaction", "here": "BH₂* → BH* + H*, at two neighbouring atoms of a step's edge (C–BH₂ and bare C)"}], "method": {"slab": "The slab has 6 atomic layers, and was built at the bulk's r²SCAN+rVV10 lattice constants. Its lowest two layers are held, as is the underside's ending of H. The top's reconstruction and cover were chosen, and weren't tested against others. For this record DFT relaxed all but the 96 held atoms of the slab's 225 (BSi₈₀C₈₀H₆₄), in a periodic cell of 12.30 by 21.30 Å at 90° (2.62 nm²) that is 20 Å high.", "dft": "Plane-wave PAW DFT in our DFT code, with a cutoff of 510 eV (around which the plane waves fade out), the single k-point (0.25, 0.25), Gaussian smearing of 0.02 eV and a dipole correction. Structures were converged on r²SCAN+rVV10's own forces, to 0.03 eV/Å unless a doubt says otherwise, by our optimiser, in which a learned potential only chooses the next point. Each energy is then a single point with a search for lower electronic states, magnetic ones included. The values in HSE06-D3(BJ), rev-vdW-DF2, RPBE and ωB97M-V are such single points on r²SCAN+rVV10's structures, and not those methods' own minima or saddles. RPBE has no dispersion term, so can put a state that dispersion binds, as it does a large adsorbed molecule, far too high.", "search": "Paths were searched with the potential PET-MAD (PET-MAD-S 1.6, learned from r²SCAN without spin), with D3(BJ) added. From 1 choice of reacting atoms it relaxed 95 poses with the bonds half made, tried to climb from 1 of them to saddles, and drove the bonds from 10 other starts, and found 11 paths, repeats included. One of the lowest paths was then tried in DFT. Each saddle has a negative curvature in DFT, and was followed down on both sides. A lower path, or another reaction altogether, may exist.", "clusters": "A value “on a cluster” is the slab's in ωB97M-V, plus the named method's less ωB97M-V's on C6H22BSi5, which is cut from each structure around the reacting atoms, with H on its 17 cut bonds. A gas is its own cluster. Those runs are our DFT code's, all-electron and scalar-relativistic, with the functionals in x2c-TZVPPall with added diffuse functions, and with no counterpoise correction. CCSD(T) is on restricted Hartree–Fock orbitals, with a frozen core and frozen natural orbitals, in x2c-TZVPPall, and MP2 adds the step to x2c-QZVPPall with diffuse functions, without extrapolating. Whatever the cluster leaves out, such as most of a molecule's binding by dispersion, stays the hybrid's. As a test of the cut, the change from r²SCAN+rVV10 to ωB97M-V in the barrier differs by 0.01 eV between cluster and slab, or 1% of that value.", "zero_point_terms": "They are harmonic, from the vibrations of 12 atoms at and around the reacting bonds, with all the others held. Each is for r²SCAN+rVV10's own states, and needn't suit a method whose value is between others."}, "known_errors": ["This sort of step missed our check against measurements. Against a barrier that we estimated from the measured lifetime of SiH₃ on Si(001) and an assumed prefactor, with zero-point terms added and the lowest of our mechanisms, r²SCAN+rVV10 was 0.34 eV too low (36% of its size). On the same structures the error was 0.34 eV (37%) in HSE06-D3(BJ), 0.53 eV (56%) in rev-vdW-DF2, 0.40 eV (43%) in RPBE.", "In 94 random steps of this kind, a second search with two to four times the tries found a path more than 0.1 eV lower, or one with no barrier, in 6, where barriers averaged 1.0 eV. Six slower ones hadn't ended, and neither search can find a mechanism that wasn't among its routes.", "On our structures, mostly of non-metals, VASP's single points repeated 133 of r²SCAN+rVV10's barriers to 0.008 eV on average (1% of their mean size), and 159 reaction energies to 0.012 eV (1%). A finer k-mesh moved such values by under 0.01 eV on average (under 1%), and by 0.17 eV at most.", "Energies are electronic ones, extrapolated to no smearing, with no zero-point, thermal or entropy terms and no spin–orbit coupling. They hold for this slab and coverage, and the slab's size wasn't varied for this case."], "doubts": ["Some of these results are doubtful; see the notes after them."], "reacting_bonds": {"site_and_mechanism": "the group's H moves to a surface C atom that is two bonds from its site", "bonds_to_form": ["H225–C31"], "bonds_to_break": ["B223–H225"]}, "outcome": "One saddle was found on the path.", "values": [{"quantity": "barrier", "definition": "The energy of the saddle less that of the surface before the step.", "eV": {"r²SCAN+rVV10": 0.89, "CCSD(T) on a cluster": 1.13, "HSE06-D3(BJ)": 0.87, "rev-vdW-DF2": 0.75, "RPBE": 0.75, "ωB97M-V": 1.17}, "agreement": "The slab's 4 methods with dispersion span 0.42 eV, or 47% of r²SCAN+rVV10's value.", "zero_point_term_to_add_eV": {"r²SCAN+rVV10": -0.14}}, {"quantity": "reverse barrier, with further reactions", "definition": "The energy of the saddle less that of the path's end. It isn't that of the equation as written, since other bonds have changed too (in the path's end, H213–B223 formed, and Si51–H213 parted).", "eV": {"r²SCAN+rVV10": 1.5, "CCSD(T) on a cluster": 1.76, "HSE06-D3(BJ)": 1.51, "rev-vdW-DF2": 1.42, "RPBE": 1.42, "ωB97M-V": 1.77}, "agreement": "The slab's 4 methods with dispersion span 0.35 eV, or 23% of r²SCAN+rVV10's value.", "zero_point_term_to_add_eV": {"r²SCAN+rVV10": -0.2}}, {"quantity": "reaction energy, with further reactions", "definition": "The energy of the path's end less that of the surface before the step. It's negative where the step releases energy. The product is the minimum in which this path ends, and may not be the lowest. It isn't that of the equation as written, since other bonds have changed too (in the path's end, H213–B223 formed, and Si51–H213 parted).", "eV": {"r²SCAN+rVV10": -0.62, "CCSD(T) on a cluster": -0.63, "HSE06-D3(BJ)": -0.64, "rev-vdW-DF2": -0.67, "RPBE": -0.66, "ωB97M-V": -0.6}, "agreement": "The slab's 4 methods with dispersion agree on the sign, and span 0.07 eV, or 11% of r²SCAN+rVV10's value. RPBE, without dispersion, has the same sign as r²SCAN+rVV10.", "zero_point_term_to_add_eV": {"r²SCAN+rVV10": 0.06}}], "rate_constants": {"about": "log₁₀ of rates in s⁻¹ over one saddle at one site, by harmonic transition-state theory. Each takes its method's energies, and r²SCAN+rVV10's quantum vibrations of the atoms that the zero-point terms cover, with those under 50 cm⁻¹ raised to that. The spread is that of the methods with dispersion. It isn't the whole error, since tunnelling, other paths, anharmonic motion and the other atoms' entropy are left out. None is given where a barrier is too low for the theory, or from a molecule that the method binds by under 3kT. They haven't been checked against measurements, and aren't rates of growth or etching.", "tables": [{"of": "From the surface before the step over the saddle.", "rates": [{"celsius": 1100, "log10_per_second": {"r²SCAN+rVV10": 10.0, "CCSD(T) on a cluster": 9.1, "HSE06-D3(BJ)": 10.1, "rev-vdW-DF2": 10.5, "RPBE": 10.5, "ωB97M-V": 9.0}, "spread_in_decades": 1.5}, {"celsius": 1350, "log10_per_second": {"r²SCAN+rVV10": 10.5, "CCSD(T) on a cluster": 9.7, "HSE06-D3(BJ)": 10.5, "rev-vdW-DF2": 10.9, "RPBE": 10.9, "ωB97M-V": 9.6}, "spread_in_decades": 1.3}, {"celsius": 1600, "log10_per_second": {"r²SCAN+rVV10": 10.8, "CCSD(T) on a cluster": 10.2, "HSE06-D3(BJ)": 10.9, "rev-vdW-DF2": 11.2, "RPBE": 11.2, "ωB97M-V": 10.1}, "spread_in_decades": 1.1}]}]}, "states": {"about": "All of these are r²SCAN+rVV10's, unless a key names another method. An atom's number is its place in the cell, and a bonded neighbour is any atom within about 1.3 times the sum of the covalent radii, which at a saddle can be a mere contact. Energies count from the surface before the step, with any arriving gas far away. An imaginary wavenumber is from DFT's curvature along a direction that the optimiser's model gave, so its size is a lower limit. Stiff vibrations are the harmonic ones above 1300 cm⁻¹, of the atoms around the reacting bonds alone. Bader's charges are left out where their basins were doubtful, and on a slab with covalent bonds between like atoms, where their signs can mislead. Löwdin's are on another scale, and are too positive by the electrons that their orbitals miss, as their mean shows. Atoms' moments are Hirshfeld's. A slab's gap and edges are those of the whole thin slab at its k-points, surface states and underside included, so they aren't the material's own. Those points omit Γ, so they can overstate even the slab's gap, and serve only to compare states. The dipole is the whole cell's, and is positive where its positive end is on top.", "in_order": [{"state": "the surface before the step", "is": "a minimum", "energy_eV": 0.0, "lengths_Å": {"H225–C31": 3.12, "B223–H225": 1.2}, "stiff_vibrations_per_cm": [2178, 2185, 2186, 2544, 2603], "bonded_neighbours_Å": {"C31": "Si15 1.84, Si47 1.84, Si16 1.85", "B223": "H225 1.20, H224 1.20, C30 1.56", "H225": "B223 1.20"}, "loewdin_charges_e": {"C31": -0.77, "B223": 0.02, "H225": 0.05, "mean of all atoms": 0.04}, "moments_muB": {"cell": 1.0, "C31": 0.61}, "gap_eV": {"r²SCAN+rVV10": 1.7, "HSE06-D3(BJ)": 2.4}, "band_edges_from_the_vacuum_eV": {"r²SCAN+rVV10": {"highest_filled": -6.0, "lowest_empty": -4.29}, "HSE06-D3(BJ)": {"highest_filled": -6.37, "lowest_empty": -3.97}}, "dipole_e_Å": -2.47}, {"state": "the path's start", "is": "a minimum", "energy_eV": 0.0, "lengths_Å": {"H225–C31": 3.13, "B223–H225": 1.2}}, {"state": "the saddle", "is": "a saddle", "energy_eV": 0.89, "lengths_Å": {"H225–C31": 1.48, "B223–H225": 1.51}, "angles_deg": {"B223–H225–C31": 136}, "imaginary_wavenumber_per_cm": 1453, "stiff_vibrations_per_cm": [1345, 1685, 2171, 2179, 2612], "bonded_neighbours_Å": {"C31": "Si15 1.85, Si47 1.85, Si16 1.86", "B223": "H224 1.19, H225 1.51, C30 1.58, Si15 2.49", "H225": "B223 1.51"}, "loewdin_charges_e": {"C31": -0.9, "B223": -0.07, "H225": 0.12, "mean of all atoms": 0.04}, "moments_muB": {"cell": 1.0, "C31": 0.31, "B223": 0.27}, "gap_eV": {"r²SCAN+rVV10": 1.41, "HSE06-D3(BJ)": 1.98}, "dipole_e_Å": -2.53}, {"state": "the path's end", "is": "a minimum", "energy_eV": -0.62, "lengths_Å": {"H225–C31": 1.1, "B223–H225": 3.14}, "stiff_vibrations_per_cm": [2170, 2179, 2520, 2579, 3012], "bonded_neighbours_Å": {"C31": "H225 1.10, Si15 1.87, Si16 1.88, Si47 1.88", "B223": "H224 1.20, H213 1.20, C30 1.55", "H225": "C31 1.10"}, "loewdin_charges_e": {"C31": -0.94, "B223": 0.0, "H225": 0.21, "mean of all atoms": 0.04}, "moments_muB": {"cell": 1.0, "Si51": 0.54}, "gap_eV": {"r²SCAN+rVV10": 1.79, "HSE06-D3(BJ)": 2.23}, "dipole_e_Å": -2.45, "other_bonds_since_the_reactants": "H213–B223 formed, and Si51–H213 parted"}]}, "structures": {"about": "Positions in Å of the reacting groups and the atoms that hold them, with the vacuum along +z. The slab is periodic in its plane, so two bonded atoms may be printed a cell apart. The minima and saddles are r²SCAN+rVV10's.", "the path's start": "Si15 6.15 8.76 12.75; Si16 9.24 8.78 12.76; C30 4.61 9.67 12.17; C31 7.69 9.50 12.06; Si47 7.69 9.75 10.23; H213 6.14 12.47 11.69; B223 4.63 10.92 13.09; H224 3.62 11.38 13.55; H225 5.65 11.37 13.51", "the saddle": "Si15 6.18 8.70 12.70; Si16 9.22 8.83 12.76; C30 4.72 9.75 12.11; C31 7.67 9.61 12.10; Si47 7.69 9.74 10.25; H213 5.90 12.17 11.72; B223 5.38 11.06 12.69; H224 4.98 11.82 13.52; H225 6.85 10.72 12.65", "the path's end": "Si15 6.14 8.79 12.74; Si16 9.22 8.77 12.75; C30 4.58 9.68 12.15; C31 7.68 9.64 12.12; Si47 7.69 9.75 10.24; H213 5.50 11.80 12.83; B223 4.58 11.04 12.91; H224 3.73 11.30 13.71; H225 7.68 10.66 12.53"}, "notes_on_the_results": {"doubts": ["By the path's end, H213–B223 formed, and Si51–H213 parted too. The equation doesn't show that, and the energies include it."]}, "run_times": ["relaxations with the learned potential PET-MAD and D3(BJ) (225 atoms): 71 s on 8 vCPUs (AMD EPYC).", "search for the step's paths with the learned potential PET-MAD and D3(BJ) (225 atoms): 1,132 s on 16 vCPUs (Intel Xeon).", "r²SCAN+rVV10 relaxation in our DFT code, with the learned potential PET-MAD choosing the steps (225 atoms): 332 s on 16 vCPUs (AMD EPYC).", "r²SCAN+rVV10 single point in our DFT code, with a search for lower electronic states, 4 runs (225 atoms): 216 to 568 s each on 16 vCPUs (AMD EPYC, Intel Xeon).", "r²SCAN+rVV10 search for saddles and their ends in our DFT code, with the learned potential PET-MAD choosing the steps (225 atoms): 2,198 s on 16 vCPUs (AMD EPYC).", "rev-vdW-DF2 single point in our DFT code, with a search for lower electronic states (225 atoms): 210 s on 16 vCPUs (Intel Xeon).", "RPBE single point in our DFT code, with a search for lower electronic states (225 atoms): 272 s on 16 vCPUs (Intel Xeon).", "HSE06-D3(BJ) single point in our DFT code, with a search for lower electronic states (225 atoms): 23 s on one H200.", "ωB97M-V single point in our DFT code, with a search for lower electronic states (225 atoms): 98 s on one H200.", "rev-vdW-DF2 single points on 2 structures in our DFT code, with a search for lower electronic states (225 atoms): 302 s on 16 vCPUs (AMD EPYC).", "RPBE single points on 2 structures in our DFT code, with a search for lower electronic states (225 atoms): 337 s on 16 vCPUs (Intel Xeon).", "HSE06-D3(BJ) single points on 2 structures in our DFT code, with a search for lower electronic states (225 atoms): 43 s on one H200.", "ωB97M-V single points on 2 structures in our DFT code, with a search for lower electronic states (225 atoms): 144 s on one H200.", "r²SCAN+rVV10 force constants by finite differences in our DFT code, 3 runs (225 atoms): 1,763 to 2,291 s each on 16 vCPUs (AMD EPYC).", "single points of a molecule or a capped cluster in HSE06-D3(BJ), ωB97M-V, r²SCAN+rVV10, in a triple-zeta basis, in our DFT code, 3 runs (34 atoms): 102 to 137 s each on 8 vCPUs (AMD EPYC, Intel Xeon).", "CCSD(T) of a molecule or a capped cluster in a triple-zeta basis, with MP2 in a quadruple-zeta one, in our DFT code, 3 runs (34 atoms): 1,601 to 2,653 s each on 32 vCPUs (AMD EPYC)."]}